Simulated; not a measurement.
{"formula": "Cs3Pb2I3Br4", "space_group": "Immm", "property": "spin–orbit splittings at the band edges", "method": {"name": "r²SCAN with spin–orbit coupling", "program": "dft", "known_error": "In our tests on 11 semiconductors with no atom heavier than tellurium, r²SCAN's split-off energies were typically 5% under the measured ones (in Carrier and Wei, arXiv:cond-mat/0403409), while its gaps are usually too narrow, and its spin splittings have had only one test against measurement (Sakano et al., arXiv:1205.3005)."}, "notes": ["The bands, and so the gap, were made self-consistent with spin–orbit coupling, with no atom moved.", "The crystal has an inversion, which with time reversal keeps every level twofold, so no band's spins are split.", "Coordinates of k are in the reciprocal axes of the conventional cell.", "The remaining notes are on the crystal's structure and ground state.", "Without spin–orbit coupling, the gap in r²SCAN+rVV10 of a halide of Tl or Pb is typically about 10% too narrow.", "With spin–orbit coupling a gap in r²SCAN+rVV10 is usually too narrow, so it needn't be nearer the real one than the gap without."], "structure": {"cell": {"a": 5.888, "b": 6.234, "c": 30.391}, "sites": [["Cs", "2a", 0, 0, 0], ["Cs", "4i", 0, 0, 0.1817], ["Pb", "4i", 0, 0, 0.3931], ["I", "2c", 0.5, 0.5, 0], ["I", "4j", 0.5, 0, 0.0957], ["Br", "4i", 0, 0, 0.2973], ["Br", "4j", 0.5, 0, 0.3939]], "relaxed_in": "r²SCAN+rVV10", "starting_structure": "a calculated one from the Alexandria database"}, "values": {"r²SCAN_gap_without_the_coupling_eV": 2.15, "r²SCAN_gap_with_the_coupling_eV": 1.24, "valence_top_at": "zone-boundary point k = (0.5, 0.5, 0)", "conduction_bottom_at": "zone-boundary point k = (0.5, 0.5, 0)", "valence_spin_splitting_meV": 0, "valence_spin_splitting_coefficient_α_eV_Å": 0, "conduction_spin_splitting_meV": 0, "conduction_spin_splitting_coefficient_α_eV_Å": 0}, "ground_state": {"method": "r²SCAN+rVV10", "program": "dft", "energy_above_hull_meV_per_atom": 54, "magnetic_order": "none"}, "notes_on_the_results": {"notes": ["Without the coupling, neither edge is a threefold level that lies clear of the other bands, so no split-off energy is given."]}, "run_times": {"this_property": ["r²SCAN single point, 2 runs (12 atoms): 13 s (25 k-points) and 20 s (80 k-points) on 4 vCPUs (Intel Xeon).", "r²SCAN single point with band energies (12 atoms, 25 k-points, bands at 42 k-points): 21 s on 16 vCPUs (Intel Xeon).", "r²SCAN single point with band energies (12 atoms, 25 k-points, bands at 10 k-points): 14 s on 4 vCPUs (Intel Xeon).", "r²SCAN+SOC single point with band energies (12 atoms, 25 k-points, with a search for the band edges over many further k-points): 37 s on 16 vCPUs (Intel Xeon).", "Together these used 19 vCPU-minutes."]}}